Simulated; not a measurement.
{"formula": "HgIn4As4Se", "space_group": "R3m", "property": "point defect", "of": {"defect": "Se on As's site", "site": ["As", "3a", 0, 0, 0.0483]}, "method": {"name": "r²SCAN+rVV10 supercell at one k-point, searched from several starting structures in PBEsol, corrected for its size, and set against HSE06's band edges", "program": "VASP 6.6.1, with our DFT code for the band edges and the permittivity, and pydefect 0.10.1 for the correction", "known_error": "This sort of defect wasn't checked systematically, but donors' levels deeper than 0.1 eV were 0.4 eV from measured ones on average, and anion vacancies' 0.6 eV; formation energies were 0.5 eV off for Schottky and Frenkel pairs, nearly all in halides, and a like calculation of neutral oxygen vacancies was 0.8 eV off; those tests had no host whose gap r²SCAN closes."}, "caution": "Some of these results are doubtful; see the notes after them.", "values": {"host_band_gap_eV": 0.3, "stable_charges": [1, 0], "transition_levels": [{"charges": "+1/0", "above_valence_band_eV": 0.3, "below_conduction_band_eV": 0.0, "kind": "shallow donor"}], "formation_energy_with_fermi_level_at_valence_band_top_eV": {"+1": -0.51, "0": -0.21}, "formation_energy_with_fermi_level_in_mid_gap_eV": -0.36, "growth_for_these_energies": {"favours_the_defect": "most", "chemical_potentials_from_elements_at_0_K_eV": {"Se": -0.65, "As": 0.0}, "in_equilibrium_with": ["the phases into which the crystal would decompose, in its place", "elemental As", "elemental Hg", "solid InAs from the Materials Project", "solid HgIn₃AsSe₄ (structure by analogy)"]}}, "structure": {"cell": {"a": 4.304, "c": 52.931}, "sites": [["Hg", "3a", 0, 0, 0], ["In", "3a", 0, 0, 0.1972], ["In", "3a", 0, 0, 0.3978], ["In", "3a", 0, 0, 0.5965], ["In", "3a", 0, 0, 0.7975], ["As", "3a", 0, 0, 0.0483], ["As", "3a", 0, 0, 0.2471], ["As", "3a", 0, 0, 0.4477], ["As", "3a", 0, 0, 0.8474], ["Se", "3a", 0, 0, 0.6458]], "relaxed_in": "r²SCAN+rVV10", "starting_structure": "a calculated one, made by putting other elements into a structure from the Materials Project or the Crystallography Open Database and relaxing it with the learned potential PET-OMat"}, "ground_state": {"method": "r²SCAN+rVV10", "program": "our DFT code", "energy_above_hull_meV_per_atom": 10, "magnetic_order": "none"}, "notes_on_the_results": {"notes": ["Its formation energy is below zero at every Fermi level, so either the crystal takes up this defect in bulk, or a competing phase that would limit it isn't listed.", "Charges from +1 to −1 were calculated, in a supercell of 70 atoms whose images lie 11.4 Å apart. There, at one mean-value k-point, away from Γ, VASP relaxed twelve defect structures with PBEsol, and then, with r²SCAN+rVV10, the best at each charge that the defect held. A relaxation stops, often at its first step in the second functional, once it is predicted to gain under 4 meV more in the first or 8 meV in the second, and that gain is counted. One that runs out of steps may have up to 50 meV left. The size correction (after Kumagai and Oba) uses a static permittivity of 14.5 to 15.3 by axis, from our DFT code's perturbation theory with r²SCAN. That functional gives this crystal next to no gap, so the permittivity is a rough one, from a coarse k-mesh that avoids the points of high symmetry. Of three sites it is on the one that is lowest at a charge of +1, by 0.05 and 0.21 eV in PBEsol. Its other charges were started only there, and on another site its levels may differ. Of the four sites that As has, only three were calculated.", "Aligned by the mean electrostatic potential, HSE06's valence-band top lies 0.15 eV below r²SCAN+rVV10's, and its conduction-band bottom 0.14 eV above r²SCAN+rVV10's, whose gap is 0.01 eV with the supercell's settings. Since its bands meet or nearly do, r²SCAN+rVV10's edges needn't be the same states as HSE06's, so whatever rests on them is rough. Spin–orbit coupling is left out, and may narrow that gap by up to a few tenths of an eV. Unless it is said below, a deep level stays put while those edges move, so its depth changes by that edge's shift.", "The level (+1/0) is shallow: no deeper state of its electron was found by a search that began in PBEsol, and a hydrogen-like model with a calculated band mass of 0.049 free-electron masses binds it by under 0.01 eV.", "At a charge of +1, it has 3 In at 2.71 Å and 1 Hg at 2.80 Å, where As had 1 Hg at 2.56 Å and 3 In at 2.63 Å.", "These energies put the crystal 10 meV per atom above its competing phases of other formulas, which is within the functional's error, so it is taken as level with them, which narrows the chemical potentials' range or fixes them.", "At a charge of −1 the extra electrons spread widely from each of the search's usual starting structures that settled in PBEsol, whose conduction band lies too low. So four distorted starting structures were relaxed again at a k-point where that band lies 0.34 eV higher. None gave a settled structure with those electrons localised in the gap. A DX centre isn't ruled out.", "With so narrow a gap in r²SCAN the bands are far from parabolic, so the band mass is rough, and so is a shallow level's depth. Only the nearest neighbours are listed, so longer bonds may be left out.", "The remaining notes are on the crystal's structure and ground state.", "The ground state's bands, in r²SCAN+rVV10, touch or overlap only slightly, and that functional can close a real gap."]}, "run_times": {"this_property": ["Our DFT code, r²SCAN single point, 2 runs (10 atoms): 14 s (49 k-points) and 35 s (361 k-points) on 4 vCPUs (AMD EPYC).", "Our DFT code, r²SCAN single point with band energies, 2 runs (10 atoms, 196 k-points): 16 s (bands at 88 k-points) and 42 s (bands at 280 k-points) on 16 vCPUs (AMD EPYC).", "Our DFT code, r²SCAN single point with band energies (10 atoms, 196 k-points, bands at 3 k-points): 23 s on 4 vCPUs (AMD EPYC).", "Our DFT code, HSE06 single point (10 atoms, 64 k-points): 71 s on 16 vCPUs (AMD EPYC).", "Our DFT code, HSE06 single point with band energies, 2 runs (10 atoms, 64 k-points, bands at 3 k-points): 86 s to 1.9 min each on 16 vCPUs (AMD EPYC).", "Our DFT code, r²SCAN single point with band energies (10 atoms, 100 k-points, bands at 4 k-points): 10 s on 4 vCPUs (AMD EPYC).", "Our DFT code, r²SCAN DFPT permittivity and Born charges with their ground state (10 atoms, 25 k-points): 10 min on 4 vCPUs (Intel Xeon Platinum 8488C).", "Our DFT code, r²SCAN DFPT Γ-point phonons with their ground state (10 atoms, 25 k-points): 34 min on 4 vCPUs (AMD EPYC).", "pydefect, finite-size charge corrections, 11 runs: 2 to 4 s each on 4 vCPUs, summing to 32 s.", "Its runs, timed or not, include those on the perfect crystal, and any on an element, but not those behind its hull of competing phases."]}}